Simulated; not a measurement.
{"formula": "C17H16ClCuN3O2", "space_group": "P2_1", "property": "relaxed structure and formation energy", "method": {"name": "r²SCAN+rVV10", "program": "dft", "known_error": "On molecular and organic crystals with hydrogen in our tests, none with a Hubbard U, it put 14 formation energies 0.1 eV per atom below their measured enthalpies, and made volumes 5% too small, on average. Its competing phases and elements may have used any of our builds. Put on one zero, their energies agreed within 0.13 meV per atom in nine of ten, but about one magnetic run in fifty ended in another state."}, "notes": ["The hull is built from a list of measured and predicted phases of these elements, in the same method. Most of those were relaxed by a learned potential and then loosely by DFT, which in a few left the potential's cell as it was.", "In our tests the cohesive energies of 22 transition metals missed by 0.4 eV per atom on average, and a compound carries its elements' errors in proportion.", "The formation energy leaves out zero-point energy, which matters with so much hydrogen, and in our tests those of compounds rich in N–H bonds lay 0.06 to 0.19 eV per atom below their measured enthalpies.", "An organic compound can lie far above the hull and still keep, since its bonds change only over high barriers.", "The groups are judged by their atoms' distances, and leave out bonds to metals.", "A label such as N1 counts that element's sites, in the structure's order.", "The formation energy is relative to N₂ molecules, H₂ molecules, fcc Cu, graphite, O₂ molecules and Cl₂ molecules.", "Our list of phases has no other structure of this formula, so none was compared.", "r²SCAN binds monovalent Cu in oxides too weakly against divalent Cu and the metal, by about 0.1 eV for each Cu atom in our test against measurement. So it makes Cu₂O unstable against CuO and Cu, though the real one is stable. r²SCAN binds monovalent Cu in halides too weakly against divalent Cu and the metal, by 0.3 to 0.5 eV for each Cu atom in our tests against measurement. So it makes the real CuCl, CuBr and CuI unstable, and halides with less Cu too stable.", "Without a U, the gap in r²SCAN+rVV10 of a compound with moments on an open d shell can be several times too narrow.", "r²SCAN+rVV10 can choose the wrong magnetic order, or give one to a crystal that really has none."], "caution": "Some of these results are doubtful; see the notes after them.", "structure": {"cell": {"a": 8.939, "b": 7.414, "c": 12.096, "beta": 90.13}, "sites": [["N", "2a", 0.127, 0, 0.1959], ["N", "2a", 0.2138, 0.9443, 0.4025], ["N", "2a", 0.2794, 0.3732, 0.4392], ["H", "2a", 0.054, 0.5281, 0.9072], ["H", "2a", 0.0523, 0.4701, 0.2828], ["H", "2a", 0.0979, 0.1775, 0.9412], ["H", "2a", 0.1244, 0.5989, 0.1017], ["H", "2a", 0.1874, 0.0695, 0.4315], ["H", "2a", 0.1859, 0.3442, 0.4841], ["H", "2a", 0.2619, 0.0397, 0.6135], ["H", "2a", 0.272, 0.824, 0.6696], ["H", "2a", 0.3009, 0.7066, 0.4685], ["H", "2a", 0.366, 0.2308, 0.9735], ["H", "2a", 0.3813, 0.8236, 0.308], ["H", "2a", 0.3874, 0.6404, 0.0505], ["H", "2a", 0.426, 0.046, 0.3502], ["H", "2a", 0.408, 0.0601, 0.8176], ["H", "2a", 0.4395, 0.2985, 0.5603], ["H", "2a", 0.4819, 0.1276, 0.1526], ["Cu", "2a", 0.0211, 0.8891, 0.3207], ["C", "2a", 0.0651, 0.0531, 0.1003], ["C", "2a", 0.0816, 0.7421, 0.5275], ["C", "2a", 0.1485, 0.1343, 0.0181], ["C", "2a", 0.169, 0.4905, 0.2618], ["C", "2a", 0.2106, 0.5614, 0.1603], ["C", "2a", 0.2348, 0.8217, 0.4973], ["C", "2a", 0.2739, 0.026, 0.2135], ["C", "2a", 0.2841, 0.4441, 0.3346], ["C", "2a", 0.3003, 0.1628, 0.0361], ["C", "2a", 0.309, 0.9049, 0.599], ["C", "2a", 0.3351, 0.9586, 0.3214], ["C", "2a", 0.3643, 0.1069, 0.1347], ["C", "2a", 0.3614, 0.5852, 0.1313], ["C", "2a", 0.4232, 0.354, 0.4787], ["C", "2a", 0.4372, 0.4692, 0.3075], ["C", "2a", 0.4755, 0.5396, 0.2038], ["C", "2a", 0.4758, 0.9104, 0.5995], ["O", "2a", 0.0215, 0.2481, 0.5476], ["O", "2a", 0.0619, 0.6733, 0.6189], ["Cl", "2a", 0.2013, 0.3292, 0.7566]], "relaxed_in": "r²SCAN+rVV10", "before_relaxation": {"source": "a measured one from the Crystallography Open Database", "space_group": "P2_1", "cell": {"a": 9.056, "b": 7.533, "c": 12.17, "beta": 90.01}, "sites": [["N", "2a", 0.1261, 0, 0.1996], ["N", "2a", 0.2115, 0.9459, 0.4046], ["N", "2a", 0.2837, 0.3739, 0.4421], ["H", "2a", 0.0341, 0.5276, 0.907], ["H", "2a", 0.0751, 0.4733, 0.2858], ["H", "2a", 0.1013, 0.1582, 0.9573], ["H", "2a", 0.1405, 0.5927, 0.1177], ["H", "2a", 0.2, 0.059, 0.433], ["H", "2a", 0.204, 0.358, 0.478], ["H", "2a", 0.2739, 0.0235, 0.607], ["H", "2a", 0.2799, 0.8361, 0.6619], ["H", "2a", 0.2995, 0.7271, 0.4708], ["H", "2a", 0.3517, 0.2125, 0.9862], ["H", "2a", 0.38, 0.8497, 0.3124], ["H", "2a", 0.3831, 0.6351, 0.0696], ["H", "2a", 0.4057, 0.047, 0.3498], ["H", "2a", 0.4273, 0.0591, 0.8112], ["H", "2a", 0.4509, 0.3091, 0.549], ["H", "2a", 0.4579, 0.1254, 0.1498], ["Cu", "2a", 0.0221, 0.89, 0.3257], ["C", "2a", 0.066, 0.0481, 0.1044], ["C", "2a", 0.0865, 0.74, 0.5283], ["C", "2a", 0.1459, 0.1263, 0.0233], ["C", "2a", 0.1737, 0.4901, 0.2672], ["C", "2a", 0.214, 0.561, 0.1673], ["C", "2a", 0.2359, 0.8231, 0.4974], ["C", "2a", 0.2702, 0.028, 0.2168], ["C", "2a", 0.287, 0.4447, 0.3388], ["C", "2a", 0.2952, 0.1577, 0.0402], ["C", "2a", 0.3105, 0.9034, 0.5979], ["C", "2a", 0.3324, 0.9636, 0.3231], ["C", "2a", 0.3577, 0.1071, 0.1372], ["C", "2a", 0.3609, 0.5869, 0.138], ["C", "2a", 0.4258, 0.3542, 0.4803], ["C", "2a", 0.438, 0.4698, 0.3123], ["C", "2a", 0.4747, 0.542, 0.2088], ["C", "2a", 0.4757, 0.91, 0.5966], ["O", "2a", 0.0185, 0.2523, 0.5422], ["O", "2a", 0.0744, 0.6625, 0.6153], ["Cl", "2a", 0.1882, 0.3106, 0.756]]}}, "values": {"formation_energy_eV_per_atom": -0.165, "energy_above_hull_meV_per_atom": 193, "cohesive_energy_eV_per_atom": 5.01, "band_gap_eV": 1.53, "gap_is_direct": false, "least_direct_gap_eV": 1.54, "density_g_per_cm3": 1.63, "volume_Å3_per_atom": 10.02, "magnetic_order": "ferromagnetic", "kind_of_order_is_decided_in_this_method": false, "net_moment_μB_per_formula_unit": 1.0, "covalent_groups_of_non_metals_per_formula_unit": {"C17H16N3O2": 1}, "dimensions_of_bonding": 1, "is_polar": true, "nearest_neighbours_Å": {"N–H": 1.02, "H–C": 1.08, "C–O": 1.23, "N–C": 1.34, "C–C": 1.37, "Cu–O": 1.94, "Cu–Cl": 2.24}, "neighbours": {"N1": "2 C at 1.34 Å (120° apart) and 1 Cu at 1.97 Å", "N2": "1 H at 1.02 Å, 2 C at 1.47 Å (C–N–C 118°) and 1 Cu at 2.03 Å", "N3": "1 H at 1.02 Å and 2 C at 1.37 and 1.38 Å (C–N–C 109°)", "H1, H2, H3, H4, H7, H8, H9, H10, H11, H12, H13, H14, H15 and H16": "1 C at 1.08 to 1.10 Å", "H5": "1 N at 1.02 Å, facing 1 N at 2.40 Å (N–H···N 142°)", "H6": "1 N at 1.02 Å, facing 1 O at 1.81 Å (N–H···O 168°)", "Cu": "2 O at 1.94 and 2.35 Å, 2 N at 1.97 and 2.03 Å and 1 Cl at 2.24 Å [distorted CuO₂N₂Cl square pyramid]", "C1 and C14": "1 H at 1.08 Å, 1 N at 1.34 to 1.38 Å and 1 C at 1.37 to 1.38 Å (N–C–C 110 to 122°)", "C2": "2 O at 1.23 and 1.29 Å (123° apart) and 1 C at 1.54 Å", "C3, C4, C5, C9, C12, C13 and C16": "1 H at 1.08 Å and 2 C at 1.38 to 1.41 Å (C–C–C 117 to 122°)", "C6": "1 H at 1.10 Å, 1 N at 1.47 Å and 2 C at 1.53 and 1.54 Å", "C7 and C8": "1 N at 1.34 to 1.37 Å and 2 C at 1.39 to 1.50 Å", "C10": "2 H at 1.10 Å (105° apart) and 2 C at 1.49 and 1.53 Å (C–C–C 117°)", "C11": "2 H at 1.09 Å (108° apart), 1 N at 1.47 Å and 1 C at 1.50 Å (N–C–C 110°)", "C15 and C17": "3 C at 1.37 to 1.49 Å", "O1": "1 C at 1.29 Å and 1 Cu at 1.94 Å (C–O–Cu 117°)", "O2": "1 C at 1.23 Å and 1 Cu at 2.35 Å (C–O–Cu 134°)", "Cl": "1 Cu at 2.24 Å"}, "lowest_mixture_of_other_formulas": [{"formula": "C", "share_of_atoms": 0.412}, {"formula": "NH3·H2O", "space_group": "Pbca", "share_of_atoms": 0.35, "formation_energy_eV_per_atom": -0.675}, {"formula": "NH4Cl", "space_group": "P-43m", "share_of_atoms": 0.15, "formation_energy_eV_per_atom": -0.706, "structure_is_from": "the Materials Project"}, {"formula": "CH4", "space_group": "I-43m", "share_of_atoms": 0.062, "formation_energy_eV_per_atom": -0.258, "structure_is_from": "the Materials Project"}, {"formula": "Cu", "share_of_atoms": 0.025}], "energy_above_that_mixture_meV_per_atom": 193}, "measured": ["Measured at 150 K: a = 9.056 Å, b = 7.533 Å, c = 12.170 Å and β = 90.01° (Dalton transactions, 2015; COD 7032853). The relaxed volume is 3.4% smaller. In the measured cell, the relaxed fractional coordinates put every atom but H within 0.18 Å of its measured place, and every H within 0.25 Å. A measured place of H is often rough, above all where it was found with X-rays, which hardly see H and put it too near the atom that it is bonded to."], "notes_on_the_results": {"notes": ["DFT reaches this structure both by itself and after a learned potential has taken the relaxation's first steps. No distortion of lower symmetry was looked for, except any that an order of spins or orbitals brings, so the crystal may be unstable against one.", "The lowest orders that were compared lie within 1 meV per magnetic atom of each other, so in this method the crystal would order only below about 10 K, if at all, unless other pairs of spins couple more strongly.", "The strongest bonds, judged by their lengths, form chains, and the shortest contact between those is H–O at 1.81 Å. Between atoms other than H it is N–O at 2.81 Å.", "The magnetic order is undecided, since the lowest states are too close to rank with confidence.", "The band gap runs from the top of the valence bands at the zone-boundary point k = (0, 0, 0.5) in the majority spin to the bottom of the conduction bands at the zone-boundary point k = (0.5, 0, 0) in the other. The least direct gap within one spin lies at the zone-boundary point k = (0.5, 0, 0). Here k is in the reciprocal axes of the conventional cell."]}, "run_times": {"relaxation_and_ground_state": ["The learned potential PET-MAD, first guess at the structure, which DFT may not use (80 atoms): 68 s on 4 vCPUs (AMD EPYC).", "r²SCAN+rVV10 single point, 15 runs: from 8 s (80 atoms, 8 k-points, light settings) to 35 s (160 atoms, 9 k-points, spin-polarised, light settings) on 16 vCPUs (AMD EPYC), summing to 5.9 min.", "r²SCAN+rVV10 relaxation, 5 runs (spin-polarised): from 53 s (80 atoms, 48 k-points, 2 steps) to 2.1 min (160 atoms, 24 k-points, 2 steps) on 16 vCPUs (AMD EPYC), summing to 7.1 min.", "r²SCAN+rVV10 single point with band energies, 2 runs (80 atoms, 48 k-points, spin-polarised): 1.9 min (bands at 48 k-points) and 1.9 min (bands at 60 k-points) on 16 vCPUs (AMD EPYC).", "Together these used 4.6 vCPU-hours."]}}